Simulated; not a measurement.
{"step": "RuH(PF3)2* → Ru(PF3)2* + H*", "face": "RuAl(100)", "about": "Part of a network of reactions for the thermal atomic layer deposition of RuAl on itself. The slab was cut from the crystal at rev-vdW-DF2's lattice (a = 2.993 Å), and is 8.8 Å thick, with its lowest 57% of atoms held and Al outermost. In rev-vdW-DF2 it had the lowest surface energy of 8 endings of 5 low-index faces that aren't polar, each in its smallest cell, at chemical potentials midway between those of the film's equilibria with its two neighbouring solids. In rev-vdW-DF2's tests of this slab with Cl, CO and an adatom, a finer k-mesh than the energies' moved an energy of adsorption by up to 0.02 eV (0.9%), a wider cell (where the site was the same) by 0.02 eV (0.9%), and more held layers by 0.02 eV (1.2%), where the percentages are of those energies' mean size.", "method": "Plane-wave PAW DFT in our DFT code. rev-vdW-DF2 made the structures and vibrations, from starts that learned potentials proposed, and r²SCAN+rVV10, optB88-vdW and RPBE are single points on those structures. optB88-vdW is close kin to rev-vdW-DF2, so their agreement shows little, and RPBE has no dispersion, so it binds large fragments too weakly. A star marks what is adsorbed. Each fragment is alone in its cell on a clean face, where a film that grows is crowded and rough. Energies are electronic, with no zero-point energy unless they say so. The slab is Al48Ru36, with its lowest 48 atoms held, in a cell of 1.07 nm² by 27.5 Å, with a dipole correction. Its k-mesh is 2×2 shifted for structures and 3×3 for energies, which are extrapolated from a Gaussian smearing of 0.2 eV. Each energy had a search for lower electronic states. rev-vdW-DF2's also tested for a magnet, and the other methods have spin only where it found one. Wavenumbers are with the slab held still, so by the reduced mass the stretch of a bond to one of its atoms is too low, by up to about half where that atom is much the lighter. Reactants and products are each at their lowest found, and apart, from runs that aren't among those timed here. Atoms count as bonded within 1.22 times the sum of their covalent radii plus 0.1 Å, and hollows of different stacking aren't told apart.", "search": "The learned potential PET-MAD began 18 scans and 40 guesses with the bonds half made, and refined the lowest, which it also tried at 24 other places. Another learned potential climbed from 32 copies of the lowest tops. DFT tried 4 of the lowest paths, and a lower one may exist. Moves between sites and conformers are taken to be faster than the step. One calculator jumped between all these structures, which is the likely cause of any warning on its trajectory's energy.", "known_errors": ["Against 15 barriers of small molecules on Ru, Rh, Ir and NiAl, derived from measurements (three are those of functionals that match molecular beams, one of them RPBE), the mean absolute error was 0.41 eV (46% of the mean size) in rev-vdW-DF2, 0.50 (55%) in r²SCAN+rVV10, 0.35 (39%) in optB88-vdW and 0.16 (18%) in RPBE. On average rev-vdW-DF2 put the 7 from the gas 0.56 eV (77%) too low, the 5 splittings on the surface 0.29 eV (31%) too low and the 3 recombinations 0.28 eV (22%) too high. In rev-vdW-DF2, 29 differences between them of over 0.2 eV (0.87 on average) were 58% off, and 86% had the right sign. So rev-vdW-DF2 missed our pass mark (0.2 eV and 25%, with differences under 50% off and 85% right in sign). RPBE met it. Trends between faces are barely tested. No measured case had a halogen, a precursor or a large ligand, or was on Mo or a silicide.", "In all 26 whole reactions that were checked against tabulated enthalpies (of metal halides, carbonyls and RuO₄), all four methods put the way from the gaseous precursor to the film too far uphill, by a mean 1.6 to 1.9 eV a molecule (47% to 57% of the mean size). Their spread doesn't show this error, and how it's shared among the steps is unknown.", "A random 162 steps were searched again on PET-MAD alone, about three times as hard and from another seed. In rev-vdW-DF2 its top was over 0.1 eV lower (about 14% of a typical barrier) in 24, and that much higher in 11. Only 10 of the lower ones were converged saddles that lead to the products, and those were at most 0.5 eV lower.", "As a test of the program alone, VASP made r²SCAN+rVV10 single points on the same structures for 1099 steps of smaller fragments without spin. Its barriers differed from our DFT code's by a mean 0.004 eV (0.6% of their mean size), and by at most 0.03."], "outcome": "The top is a saddle that was converged on DFT's forces, with a negative curvature along its mode. DFT relaxations from its two sides gave the structures before and after it. Those could stop at 0.05 eV/Å, so either may be a shelf and no true minimum.", "top_above_the_reactants_eV": {"rev-vdW-DF2": 0.88, "r²SCAN+rVV10": 0.86, "optB88-vdW": 0.93, "RPBE": 0.92, "range": "0.07 eV, 8% of their mean size (0.07 eV without RPBE)"}, "reaction_energy_eV": {"rev-vdW-DF2": 0.35, "r²SCAN+rVV10": 0.56, "optB88-vdW": 0.27, "RPBE": 0.27, "range": "0.29 eV, 80% of their mean size (0.29 eV without RPBE)", "signs": "agree"}, "rates": {"about": "By transition-state theory, at kT/h over the highest in free energy of the top and the two sides, with no tunnelling, diffusion or count of equivalent paths. Where two fragments meet, a constant is per site, and is to be multiplied by both coverages. The adsorbate's atoms vibrate harmonically on a rigid slab, with imaginary modes and those under 50 cm⁻¹ raised to that, which understates the entropy of what is loosely bound.", "°C": [200, 300, 400], "forward": {"rev-vdW-DF2_zero_point_change_to_the_top_eV": -0.08, "rev-vdW-DF2_prefactor_over_the_top_at_300_°C_per_s": "1.2e+13", "log10_rate_constant_per_s": {"rev-vdW-DF2": [4.4, 6.0, 7.1], "r²SCAN+rVV10": [4.6, 6.2, 7.3], "optB88-vdW": [3.9, 5.6, 6.7], "RPBE": [4.1, 5.7, 6.8], "range": [0.7, 0.6, 0.6], "range_without_RPBE": [0.7, 0.6, 0.6]}}, "backward": {"rev-vdW-DF2_zero_point_change_to_the_top_eV": -0.06, "rev-vdW-DF2_prefactor_over_the_top_at_300_°C_per_s": "7.2e+12", "log10_rate_constant_per_s": {"rev-vdW-DF2": [7.7, 8.6, 9.3], "r²SCAN+rVV10": [10.2, 10.7, 11.0], "optB88-vdW": [6.4, 7.5, 8.4], "RPBE": [6.5, 7.6, 8.4], "range": [3.8, 3.2, 2.6], "range_without_RPBE": [3.8, 3.2, 2.6]}}}, "in_rev-vdW-DF2": {"apart": {"RuH(PF3)2*": "Ru to 4 Al and 1 Ru; P to 1 Al (×2); H to 1 Al", "Ru(PF3)2*": "Ru to 4 Al and 1 Ru; P to 1 Al (×2)", "H*": "H to 1 Al"}, "along_the_path": {"before": {"eV_against_the_top_on_the_structures_mesh": -0.86, "parting_Ru1–H10_Å": 1.75, "bonded": "Ru to 4 Al and 1 Ru; P to 1 Al (×2); H to 1 Al"}, "top": {"eV_against_the_top_on_the_structures_mesh": 0.0, "parting_Ru1–H10_Å": 2.15, "bonded": "Ru to 4 Al and 1 Ru; H to 1 Al and 1 Ru"}, "after": {"eV_against_the_top_on_the_structures_mesh": -0.43, "parting_Ru1–H10_Å": 3.29, "bonded": "Ru to 4 Al and 1 Ru; P to 1 Al (×2); H to 1 Ru"}}, "at_the_top": {"bonds_to_the_slab_Å": {"Ru1–Al(s)": [2.5, 2.5, 2.63, 2.65], "Ru1–Ru(s)": [2.96], "H10–Ru(s)": [1.85], "H10–Al(s)": [1.98]}, "own_bonds_Å": {"Ru1–P3": 2.2, "F2–P3": 1.61, "P3–F4": 1.6, "P3–F5": 1.59, "Ru1–P7": 2.19, "F6–P7": 1.59, "P7–F8": 1.59, "P7–F9": 1.62}, "bader_charge_e": -2.23, "bader_charges_e": {"Ru1": -1.41, "F2": -0.82, "P3": 2.22, "F4": -0.81, "F5": -0.79, "F6": -0.8, "P7": 2.19, "F8": -0.8, "F9": -0.83}, "work_function_eV": {"clean": 3.36, "with_it": 4.92}, "d_band_centre_of_the_bonded_atoms_when_clean_eV": -1.24, "largest_move_of_a_slab_atom_Å": 0.29, "wavenumbers_cm-1": "282i 19 21 29 35 44 74 113 121 129 179 191 219 238 286 303 337 342 354 364 486 497 702 708 739 757 777 783 833 954", "structure_Å": "Ru1 0.00 0.00 1.57; F2 1.61 2.58 3.01; P3 1.24 1.01 3.08; F4 2.73 0.51 3.35; F5 0.78 1.04 4.60; F6 -0.72 -1.64 4.30; P7 -1.35 -0.93 3.03; F8 -2.37 -0.01 3.83; F9 -2.42 -2.11 2.74; H10 1.62 -1.15 0.75; Ru(s) -0.22 0.15 -1.38; Al(s) -2.19 -0.25 0.10; Al(s) -0.62 2.12 0.14; Al(s) 1.84 0.78 0.06; Al(s) -0.03 -2.01 0.07; Ru(s) 2.19 -1.47 -0.98"}}, "run_times": ["a search for a fragment's poses with the learned potential PET-MAD (94 atoms): 687 s on 16 vCPUs (AMD EPYC).", "a search for a step's saddles with the learned potential PET-MAD (94 atoms): 934 s on 16 vCPUs (AMD EPYC).", "rev-vdW-DF2 search for a saddle and its ends in our DFT code, with the learned potential PET-MAD choosing the steps, 2 runs (94 atoms): 684 to 1,012 s each on 16 vCPUs (AMD EPYC, Intel Xeon).", "rev-vdW-DF2 relaxation of a slab in our DFT code (84 atoms): 28 s on 16 vCPUs (AMD EPYC).", "rev-vdW-DF2 single point on a slab in our DFT code, with a search for lower electronic states, 3 runs (84 to 94 atoms): 16 to 314 s each on 16 vCPUs (AMD EPYC).", "r²SCAN+rVV10 single point on a slab in our DFT code, with a search for lower electronic states, 2 runs (84 to 94 atoms): 105 to 275 s each on 16 vCPUs (AMD EPYC, Intel Xeon).", "optB88-vdW single point on a slab in our DFT code, with a search for lower electronic states, 2 runs (84 to 94 atoms): 30 to 42 s each on 16 vCPUs (AMD EPYC).", "RPBE single point on a slab in our DFT code, with a search for lower electronic states, 2 runs (84 to 94 atoms): 25 to 50 s each on 16 vCPUs (AMD EPYC, Intel Xeon).", "searches for saddles and their ends with a learned potential, and not DFT (94 atoms): 12 s on one shared H100.", "rev-vdW-DF2 force constants of an adsorbate by finite differences in our DFT code, 2 runs (94 atoms): 452 to 545 s each on 16 vCPUs (AMD EPYC, Intel Xeon)."]}